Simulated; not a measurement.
{"series": "Core levels of the products of the adsorption of aldehydes and ketones on Si(100)-(2×1), with one H on each dimer atom", "what_changes": "the groups on the carbonyl", "about": "These values are gathered from the members' own records, and the series may have further members that aren't given here. A pair of members is compared in the methods that have both. The methods disagree on it if two put it in opposite orders, each by more than any stated margin, and it's otherwise too close to tell if one is within that margin. Signs are counted likewise. A percentage is null where the mean size is within the margin. Agreement between methods doesn't show that they're right.", "quantities": [{"quantity": "O 1s binding energy from the clean face's vacuum level, in eV", "methods_and_checks": ["Plane-wave PAW DFT in VASP 6.6.1, as the difference of total energies with and without a core hole, corrected on a surface for the hole's periodic images. Each functional takes the same structure, which r²SCAN+rVV10 in our DFT code relaxed, mostly from a learned potential's proposal. Each element's binding energies are tied to one measured line, so the functionals' agreement on their size shows little, and it's their changes between members that test them. The runs have a frozen core, and on our test molecules r²SCAN's 2p shifts of Al, Si, P and S were on average 6 to 7% larger than all-electron PySCF's, by up to 0.6 eV, and some metals' were off by as large a share or more. A small shift whose initial- and final-state parts nearly cancel can be off by a larger one. A member with unlike atoms of an element gives the sort that its note names. Unless the quantity names an element, that atom can be of another element from one member to the next, as the one that binds comes first. Outside metals each face has its own zero, its vacuum level, so a change of binding energy between faces includes that of their potentials, and spectra wouldn't show it as it stands. Members can differ in their site and coverage, and their own records have the known errors."], "members": [{"member": "HCHO", "note": "1s of O in CH3O, bonded to C, and to Si of the surface", "r²SCAN": 536.39, "HSE06": 536.33, "PBEsol": 536.45}, {"member": "MeCHO", "note": "1s of O in C2H5O, bonded to C, and to Si of the surface", "r²SCAN": 536.23, "HSE06": 536.17, "PBEsol": 536.29}, {"member": "acetone", "note": "1s of O in C3H7O, bonded to C, and to Si of the surface", "r²SCAN": 536.08, "HSE06": 536.02, "PBEsol": 536.15}, {"member": "butanal", "note": "1s of O in C4H9O, bonded to C, and to Si of the surface", "r²SCAN": 536.18, "HSE06": 536.11, "PBEsol": 536.24}, {"member": "benzaldehyde", "note": "1s of O in C7H7O, bonded to C, and to Si of the surface; its sort is unchecked against measurements", "r²SCAN": 536.29, "HSE06": 536.24, "PBEsol": 536.37}], "agreement": {"margin": 0.1, "all methods": {"on_each_member's_sign": {"agree": 5, "disagree": 0}, "on_each_pair's_order": {"agree": 6, "disagree": 0, "too_close_to_tell": 4}}, "HSE06 against r²SCAN": {"on_each_member's_sign": {"agree": 5, "disagree": 0}, "on_each_pair's_order": {"agree": 6, "disagree": 0, "too_close_to_tell": 4}, "mean_difference": -0.06, "mean_absolute_difference_as_percent_of_the_mean_size": 0.0, "mean_absolute_difference_in_changes_between_members_as_percent_of_their_mean_size": 5.5}, "PBEsol against r²SCAN": {"on_each_member's_sign": {"agree": 5, "disagree": 0}, "on_each_pair's_order": {"agree": 6, "disagree": 0, "too_close_to_tell": 4}, "mean_difference": 0.066, "mean_absolute_difference_as_percent_of_the_mean_size": 0.0, "mean_absolute_difference_in_changes_between_members_as_percent_of_their_mean_size": 6.8}}}, {"quantity": "shift of the named atom's line from the free molecule's, in eV", "methods_and_checks": ["Plane-wave PAW DFT in VASP 6.6.1, as the difference of total energies with and without a core hole, corrected on a surface for the hole's periodic images. Each functional takes the same structure, which r²SCAN+rVV10 in our DFT code relaxed, mostly from a learned potential's proposal. Each element's binding energies are tied to one measured line, so the functionals' agreement on their size shows little, and it's their changes between members that test them. The runs have a frozen core, and on our test molecules r²SCAN's 2p shifts of Al, Si, P and S were on average 6 to 7% larger than all-electron PySCF's, by up to 0.6 eV, and some metals' were off by as large a share or more. A small shift whose initial- and final-state parts nearly cancel can be off by a larger one. A member with unlike atoms of an element gives the sort that its note names. Unless the quantity names an element, that atom can be of another element from one member to the next, as the one that binds comes first. Outside metals each face has its own zero, its vacuum level, so a change of binding energy between faces includes that of their potentials, and spectra wouldn't show it as it stands. Members can differ in their site and coverage, and their own records have the known errors."], "members": [{"member": "HCHO", "note": "1s of O in CH3O, bonded to C, and to Si of the surface; counted from free HCHO's O bonded to C", "r²SCAN": -3.05, "HSE06": -3.1, "PBEsol": -3.16}, {"member": "MeCHO", "note": "1s of O in C2H5O, bonded to C, and to Si of the surface; counted from free MeCHO's O bonded to C", "r²SCAN": -2.22, "HSE06": -2.29, "PBEsol": -2.27}, {"member": "acetone", "note": "1s of O in C3H7O, bonded to C, and to Si of the surface; counted from free acetone's O bonded to C", "r²SCAN": -1.7, "HSE06": -1.78, "PBEsol": -1.74}, {"member": "butanal", "note": "1s of O in C4H9O, bonded to C, and to Si of the surface; counted from free butanal's O bonded to C", "r²SCAN": -2.02, "HSE06": -2.09, "PBEsol": -2.05}, {"member": "benzaldehyde", "note": "1s of O in C7H7O, bonded to C, and to Si of the surface; counted from free benzaldehyde's O bonded to C; its sort is unchecked against measurements", "r²SCAN": -1.1, "HSE06": -1.16, "PBEsol": -1.13}], "agreement": {"margin": 0.1, "all methods": {"on_each_member's_sign": {"agree": 5, "disagree": 0}, "on_each_pair's_order": {"agree": 10, "disagree": 0}}, "HSE06 against r²SCAN": {"on_each_member's_sign": {"agree": 5, "disagree": 0}, "on_each_pair's_order": {"agree": 10, "disagree": 0}, "mean_difference": -0.066, "mean_absolute_difference_as_percent_of_the_mean_size": 3.3, "mean_absolute_difference_in_changes_between_members_as_percent_of_their_mean_size": 1.6}, "PBEsol against r²SCAN": {"on_each_member's_sign": {"agree": 5, "disagree": 0}, "on_each_pair's_order": {"agree": 10, "disagree": 0}, "mean_difference": -0.052, "mean_absolute_difference_as_percent_of_the_mean_size": 2.6, "mean_absolute_difference_in_changes_between_members_as_percent_of_their_mean_size": 4.1}}}, {"quantity": "C 1s binding energy from the clean face's vacuum level, in eV", "methods_and_checks": ["Plane-wave PAW DFT in VASP 6.6.1, as the difference of total energies with and without a core hole, corrected on a surface for the hole's periodic images. Each functional takes the same structure, which r²SCAN+rVV10 in our DFT code relaxed, mostly from a learned potential's proposal. Each element's binding energies are tied to one measured line, so the functionals' agreement on their size shows little, and it's their changes between members that test them. The runs have a frozen core, and on our test molecules r²SCAN's 2p shifts of Al, Si, P and S were on average 6 to 7% larger than all-electron PySCF's, by up to 0.6 eV, and some metals' were off by as large a share or more. A small shift whose initial- and final-state parts nearly cancel can be off by a larger one. A member with unlike atoms of an element gives the sort that its note names. Unless the quantity names an element, that atom can be of another element from one member to the next, as the one that binds comes first. Outside metals each face has its own zero, its vacuum level, so a change of binding energy between faces includes that of their potentials, and spectra wouldn't show it as it stands. Members can differ in their site and coverage, and their own records have the known errors."], "members": [{"member": "HCHO", "note": "1s of C in CH3O, bonded to 3 H and O", "r²SCAN": 290.9, "HSE06": 290.9, "PBEsol": 290.79}, {"member": "MeCHO", "note": "1s of C in C2H5O, bonded to 2 H, O and C", "r²SCAN": 290.89, "HSE06": 290.9, "PBEsol": 290.83}, {"member": "acetone", "note": "1s of C in C3H7O, bonded to H, O and 2 C", "r²SCAN": 290.95, "HSE06": 290.99, "PBEsol": 290.93}, {"member": "butanal", "note": "1s of C in C4H9O, bonded to 2 H, O and C", "r²SCAN": 290.71, "HSE06": 290.73, "PBEsol": 290.66}, {"member": "benzaldehyde", "note": "1s of C in C7H7O, bonded to 2 H, O and C; its sort is unchecked against measurements", "r²SCAN": 290.99, "HSE06": 291.03, "PBEsol": 290.93}], "agreement": {"margin": 0.1, "all methods": {"on_each_member's_sign": {"agree": 5, "disagree": 0}, "on_each_pair's_order": {"agree": 4, "disagree": 0, "too_close_to_tell": 6}}, "HSE06 against r²SCAN": {"on_each_member's_sign": {"agree": 5, "disagree": 0}, "on_each_pair's_order": {"agree": 4, "disagree": 0, "too_close_to_tell": 6}, "mean_difference": 0.022, "mean_absolute_difference_as_percent_of_the_mean_size": 0.0, "mean_absolute_difference_in_changes_between_members_as_percent_of_their_mean_size": 17.7}, "PBEsol against r²SCAN": {"on_each_member's_sign": {"agree": 5, "disagree": 0}, "on_each_pair's_order": {"agree": 4, "disagree": 0, "too_close_to_tell": 6}, "mean_difference": -0.06, "mean_absolute_difference_as_percent_of_the_mean_size": 0.0, "mean_absolute_difference_in_changes_between_members_as_percent_of_their_mean_size": 30.6}}}, {"quantity": "shift from the substrate's own line, of a surface atom that the species has changed, in eV", "methods_and_checks": ["Plane-wave PAW DFT in VASP 6.6.1, as the difference of total energies with and without a core hole, corrected on a surface for the hole's periodic images. Each functional takes the same structure, which r²SCAN+rVV10 in our DFT code relaxed, mostly from a learned potential's proposal. Each element's binding energies are tied to one measured line, so the functionals' agreement on their size shows little, and it's their changes between members that test them. The runs have a frozen core, and on our test molecules r²SCAN's 2p shifts of Al, Si, P and S were on average 6 to 7% larger than all-electron PySCF's, by up to 0.6 eV, and some metals' were off by as large a share or more. A small shift whose initial- and final-state parts nearly cancel can be off by a larger one. A member with unlike atoms of an element gives the sort that its note names. Unless the quantity names an element, that atom can be of another element from one member to the next, as the one that binds comes first. Outside metals each face has its own zero, its vacuum level, so a change of binding energy between faces includes that of their potentials, and spectra wouldn't show it as it stands. Members can differ in their site and coverage, and their own records have the known errors."], "members": [{"member": "HCHO", "note": "2p3/2 of surface Si bonded to 3 Si, and to O of the species", "r²SCAN": 0.83, "HSE06": 0.83, "PBEsol": 0.74}, {"member": "MeCHO", "note": "2p3/2 of surface Si bonded to 3 Si, and to O of the species", "r²SCAN": 0.81, "HSE06": 0.81, "PBEsol": 0.72}, {"member": "acetone", "note": "2p3/2 of surface Si bonded to 3 Si, and to O of the species", "r²SCAN": 0.82, "HSE06": 0.82, "PBEsol": 0.73}, {"member": "butanal", "note": "2p3/2 of surface Si bonded to 3 Si, and to O of the species", "r²SCAN": 0.83, "HSE06": 0.83, "PBEsol": 0.74}, {"member": "benzaldehyde", "note": "2p3/2 of surface Si bonded to 3 Si, and to O of the species; its sort is unchecked against measurements", "r²SCAN": 0.86, "HSE06": 0.87, "PBEsol": 0.77}], "agreement": {"margin": 0.1, "all methods": {"on_each_member's_sign": {"agree": 5, "disagree": 0}, "on_each_pair's_order": {"agree": 0, "disagree": 0, "too_close_to_tell": 10}}, "HSE06 against r²SCAN": {"on_each_member's_sign": {"agree": 5, "disagree": 0}, "on_each_pair's_order": {"agree": 0, "disagree": 0, "too_close_to_tell": 10}, "mean_difference": 0.002, "mean_absolute_difference_as_percent_of_the_mean_size": 0.2, "mean_absolute_difference_in_changes_between_members_as_percent_of_their_mean_size": null}, "PBEsol against r²SCAN": {"on_each_member's_sign": {"agree": 5, "disagree": 0}, "on_each_pair's_order": {"agree": 0, "disagree": 0, "too_close_to_tell": 10}, "mean_difference": -0.09, "mean_absolute_difference_as_percent_of_the_mean_size": 10.8, "mean_absolute_difference_in_changes_between_members_as_percent_of_their_mean_size": null}}}]}